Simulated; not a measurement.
{"formula": "Mg2Pd3Si", "space_group": "R-3m", "property": "Bader charges", "method": {"name": "r²SCAN, with Bader's analysis of the density", "program": "our DFT code", "known_error": "In our tests on over 100 crystals, our DFT code's and VASP's mean charges of an element differed by 0.01 e in the median, and by about 0.3 e at most, in perchlorates, where our DFT code's match a calculation with all the electrons."}, "notes": ["A Bader charge is not an oxidation state: in a salt it's usually smaller, and in an alloy it also counts how the atoms share the space.", "Our own script averages the atoms' charges, and gives any maximum of the density on a bond between two like atoms of a non-metal or metalloid to those atoms.", "Electrons between the atoms, as in an electride, count as an atom's unless the density has a maximum there."], "structure": {"cell": {"a": 5.427, "c": 11.268}, "sites": [["Mg", "6c", 0, 0, 0.3723], ["Pd", "9d", 0.5, 0, 0.5], ["Si", "3a", 0, 0, 0]], "relaxed_in": "r²SCAN", "starting_structure": "a calculated one from the Alexandria database"}, "values": {"mean_charges_e": {"Mg": 1.59, "Pd": -1.16, "Si": 0.29}, "mean_basin_volumes_Å3": {"Mg": 6.3, "Pd": 22.8, "Si": 14.7}}, "ground_state": {"method": "r²SCAN", "program": "our DFT code", "energy_above_hull_meV_per_atom": 8, "magnetic_order": "none"}, "run_times": {"this_property": ["Our DFT code, r²SCAN single point with Bader charges (6 atoms, 10×10×10 k-mesh): 18 s on 4 vCPUs (AMD EPYC)."]}}